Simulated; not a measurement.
{"conductor": "NiAl (CsCl type)", "space_group": "Pm-3m (221)", "shape": "a free-standing (111) film with both faces ending in Al", "atoms_in_the_bare_cut's_repeat": "Al5Ni4", "cover_on_the_upper_face": "N", "nominal_thickness_nm_at_r²SCAN's_lattice": 0.74, "series": ["The (111) films of NiAl (CsCl type) with both faces ending in Al, with N on the upper face", "Covers on the 0.74 nm (111) film of NiAl (CsCl type) with both faces ending in Al"], "about": "The ballistic conductance counts the channels that are open along the current, with the atoms at rest. It's the most that this perfect periodic structure could pass, with ideal contacts, and isn't a resistivity: a real line conducts far less once it's longer than a mean free path, and roughness can scatter its surface's states most.", "method": "Plane-wave PAW DFT in VASP, in r²SCAN, PBEsol and RPBE, at 450 eV, with the datasets N, Al and Ni, about 13 Å of vacuum and no dipole correction. The structure is r²SCAN's, and in PBEsol and RPBE it's scaled evenly to that method's own bulk volume, without being relaxed again. The self-consistent run, which gives the work function, has a Gaussian smearing of 0.06 eV, and k-points that span 60 Å or more. In its fixed potential we took the bands and their slopes at 1813 k-points in r²SCAN, on a mesh that is 3 times as fine near the Fermi level. Our own script then continued each level linearly across its cell of that mesh, found the chemical potential at 300 K, and averaged the number of open channels over the electrons' energies. The bulk's values are calculated likewise, along the same direction. The nominal thickness is that of a layer that holds the conductor's atoms at the bulk's mean volume for an atom. The adsorption energy is over the bare film and half of a molecule of N2, at 0 K and with no zero-point energy, so a negative one binds. 1 fΩ m² is 10⁻¹⁵ Ω m², and one quantum is 77.5 µS.", "structure_found_by": "It's a flat cut through the crystal. It keeps r²SCAN's bulk lattice along its plane, in the shortest repeat. PBEsol relaxed all its atoms, both as cut and from a shaken start with no symmetry. The shaken one ended no lower, to within 5 meV, so r²SCAN then relaxed the other. Longer repeats and other packings weren't searched, so it needn't be the lowest form, and a real film might reconstruct or break up. One N atom in each repeat was then set on the upper face at 6 places in turn, and the whole film was shaken and relaxed in PBEsol. Those ended up to 0.00 eV apart, and r²SCAN relaxed the lowest, in any symmetry that it nearly had and that cost it no energy. Other coverages, other orders and starts beneath the face weren't tried. The cover has one atom in each repeat of the bare film, or 7.1 per nm². It's perfectly ordered, so it changes the bands but scatters nothing. Its atoms lie 4.0 Å apart, in rows that are 3.5 Å apart and run at 60° to [10-1] and 30° to [1-21]. r²SCAN's relaxation has 0.1 eV of smearing, and k-points that span 40 Å or more. With those it also tried a start with parallel moments and one with mixed signs. No moment of 0.1 μB stayed that lowers the cell by 3 meV, so the final runs start with no spin.", "tests": "Our sums gave free electrons' exact conductance within 1% in one, two and three dimensions, but they can miscount at a node or a small gap, usually upwards, unless the mesh there is very fine. Several metals' bulk conductances are within about 1% of those that a second code, our DFT code, gave by another method, and CoSi's and CuAl2's within 3%. A finer mesh moved most tested bulks' by at most about 1%. In seven films, of Cu, Ru, Mo, NiAl, MoP, CoSi and NbAs, a cutoff of 600 eV, 5 Å more vacuum, denser k-points or a finer mesh for the bands moved r²SCAN's conductance by at most 1.1%, its excess energy by 0.4% and its work function by 0.03 eV (0.7%). ", "lab_check": "The conductance hasn't been checked against measurements. The work functions missed our check, on 24 clean faces of ten elements, in films of 1.5 nm or more, against Derry, Kern and Worth's recommended values (as arXiv:1902.07811 quotes them). On average r²SCAN's were 0.28 eV (5.9%) off, PBEsol's 0.20 eV (4.2%) and RPBE's 0.41 eV (8.7%), mostly too low, where our mark was 5%. Their changes between faces were 38 to 43% off, against a mark of 35%, though about 89% had the right sign.", "results": {"r²SCAN": {"ballistic_conductance_along": {"[10-1]": {"in_quanta_of_2e2_over_h_per_nm_of_width": 5.43, "per_area_of_the_cross_section_per_fOhm_m2": 0.565, "the_bulk's_per_fOhm_m2": 1.03, "over_the_bulk's": 0.55, "over_the_bare_film's": 0.601, "quanta_with_the_chemical_potential_shifted_by_eV": {"-0.2": 3.49, "-0.1": 4.17, "+0.1": 4.76, "+0.2": 4.25}, "conductivity_over_the_bulk's_if_all_states_had_one_lifetime": 0.304}, "[1-21]": {"in_quanta_of_2e2_over_h_per_nm_of_width": 6.39, "per_area_of_the_cross_section_per_fOhm_m2": 0.666, "the_bulk's_per_fOhm_m2": 1.05, "over_the_bulk's": 0.637, "over_the_bare_film's": 0.708, "quanta_with_the_chemical_potential_shifted_by_eV": {"-0.2": 4.94, "-0.1": 5.47, "+0.1": 5.12, "+0.2": 4.43}, "conductivity_over_the_bulk's_if_all_states_had_one_lifetime": 0.384}}, "density_of_states_at_the_chemical_potential_per_eV_and_atom_of_the_conductor": 0.767, "the_bulk's_density_of_states": 0.391, "mean_of_the_two_faces'_work_functions_eV": 4.28, "adsorption_energy_eV_per_atom": -0.33}, "PBEsol": {"lengths_scaled_by": 1.0003, "ballistic_conductance_along": {"[10-1]": {"in_quanta_of_2e2_over_h_per_nm_of_width": 5.6, "per_area_of_the_cross_section_per_fOhm_m2": 0.583, "the_bulk's_per_fOhm_m2": 1.03, "over_the_bulk's": 0.566, "over_the_bare_film's": 0.585, "quanta_with_the_chemical_potential_shifted_by_eV": {"-0.2": 3.54, "-0.1": 4.27, "+0.1": 4.79, "+0.2": 4.3}, "conductivity_over_the_bulk's_if_all_states_had_one_lifetime": 0.311}, "[1-21]": {"in_quanta_of_2e2_over_h_per_nm_of_width": 6.63, "per_area_of_the_cross_section_per_fOhm_m2": 0.691, "the_bulk's_per_fOhm_m2": 1.05, "over_the_bulk's": 0.659, "over_the_bare_film's": 0.697, "quanta_with_the_chemical_potential_shifted_by_eV": {"-0.2": 5.02, "-0.1": 5.6, "+0.1": 5.19, "+0.2": 4.55}, "conductivity_over_the_bulk's_if_all_states_had_one_lifetime": 0.393}}, "density_of_states_at_the_chemical_potential_per_eV_and_atom_of_the_conductor": 0.78, "the_bulk's_density_of_states": 0.401, "mean_of_the_two_faces'_work_functions_eV": 4.31, "adsorption_energy_eV_per_atom": -0.38}, "RPBE": {"lengths_scaled_by": 1.0186, "ballistic_conductance_along": {"[10-1]": {"in_quanta_of_2e2_over_h_per_nm_of_width": 5.56, "per_area_of_the_cross_section_per_fOhm_m2": 0.569, "the_bulk's_per_fOhm_m2": 0.997, "over_the_bulk's": 0.571, "over_the_bare_film's": 0.571, "quanta_with_the_chemical_potential_shifted_by_eV": {"-0.2": 3.57, "-0.1": 4.19, "+0.1": 4.67, "+0.2": 4.41}, "conductivity_over_the_bulk's_if_all_states_had_one_lifetime": 0.321}, "[1-21]": {"in_quanta_of_2e2_over_h_per_nm_of_width": 6.6, "per_area_of_the_cross_section_per_fOhm_m2": 0.675, "the_bulk's_per_fOhm_m2": 1.01, "over_the_bulk's": 0.665, "over_the_bare_film's": 0.683, "quanta_with_the_chemical_potential_shifted_by_eV": {"-0.2": 4.99, "-0.1": 5.38, "+0.1": 5.08, "+0.2": 4.77}, "conductivity_over_the_bulk's_if_all_states_had_one_lifetime": 0.4}}, "density_of_states_at_the_chemical_potential_per_eV_and_atom_of_the_conductor": 0.804, "the_bulk's_density_of_states": 0.425, "mean_of_the_two_faces'_work_functions_eV": 4.21, "adsorption_energy_eV_per_atom": 0.14}}, "agreement_on_the_conductance_per_area": {"[10-1]": {"range_across_methods_as_percent_of_their_mean": 3, "it_is": "below the bulk's in every method"}, "[1-21]": {"range_across_methods_as_percent_of_their_mean": 4, "it_is": "below the bulk's in every method"}}, "inside_the_film": {"about": "In r²SCAN. The shares of the conductance along [10-1] weigh each state by its projections on the atoms' spheres, which favour d orbitals.", "layers": 9, "spacings_of_the_top_layers_in_the_bulk_and_here_A": [[0.826, 1.057], [0.826, 0.495], [0.826, 0.963]], "the_cover": {"atoms_per_nm2": 7.1, "height_over_the_conductor's_highest_atom_A": 0.2, "bonds_within_1.25_times_its_shortest_A": {"Ni": [1.9], "Al": [2.01, 2.03, 2.03]}, "percent_of_the_conductance": 4.6}, "percent_of_the_conductance_by_layer_from_the_top": [["Al", 1.8], ["Ni", 17.2], ["Al", 1.4], ["Ni", 21.4], ["Al", 1.9], ["Ni", 25.5], ["Al", 2.7], ["Ni", 20.0], ["Al", 3.6]]}, "structure_in_r²SCAN": {"repeat_A": [[4.0469, 0.0, 0.0], [2.0235, 3.5047, 0.0]], "currents'_directions": {"[10-1]": [1.0, 0.0, 0.0], "[1-21]": [0.0, -1.0, 0.0]}, "atoms_A": [["Al", 2.041, 1.166, 7.548], ["Ni", 4.06, 2.337, 8.348], ["Al", 0.035, -0.012, 9.04], ["Ni", 2.088, 1.139, 9.997], ["Al", 4.1, 2.314, 10.736], ["Ni", 0.08, -0.038, 11.603], ["Al", 2.052, 1.16, 12.566], ["Ni", 4.015, 2.363, 13.061], ["Al", 0.142, -0.074, 14.118], ["N", 1.198, 1.653, 14.319]]}, "run_times": ["r²SCAN relaxation of a bulk crystal, in VASP, 4 runs (1 to 2 atoms): 11 to 28 s each on 16 vCPUs (AMD EPYC).", "r²SCAN bands of a bulk crystal, in VASP (2 atoms): 209 s on 16 vCPUs (AMD EPYC).", "PBEsol relaxation of a bulk crystal, in VASP, 4 runs (1 to 2 atoms): 6 to 8 s each on 16 vCPUs (AMD EPYC).", "PBEsol bands of a bulk crystal, in VASP (2 atoms): 84 s on 16 vCPUs (AMD EPYC).", "RPBE relaxation of a bulk crystal, in VASP, 4 runs (1 to 2 atoms): 6 to 10 s each on 16 vCPUs (AMD EPYC).", "RPBE bands of a bulk crystal, in VASP (2 atoms): 85 s on 16 vCPUs (AMD EPYC).", "PBEsol relaxation of a film, in VASP, 9 runs (9 to 10 atoms): 48 to 1,365 s each on 16 vCPUs (AMD EPYC, Intel Xeon).", "r²SCAN relaxation of a film, in VASP, 2 runs (9 to 10 atoms): 140 to 327 s each on 16 vCPUs (AMD EPYC).", "r²SCAN single point of a film, in VASP, 5 runs (9 to 10 atoms): 95 to 555 s each on 16 vCPUs (AMD EPYC, Intel Xeon).", "r²SCAN bands of a film, in VASP, 2 runs (9 to 10 atoms): 1,631 to 5,164 s each on 16 vCPUs (AMD EPYC, Intel Xeon).", "r²SCAN single point of a bulk crystal, in VASP, 2 runs (1 to 2 atoms): 20 to 50 s each on 16 vCPUs (AMD EPYC, Intel Xeon).", "PBEsol bands of a film, in VASP, 2 runs (9 to 10 atoms): 1,213 to 2,013 s each on 16 vCPUs (AMD EPYC, Intel Xeon).", "PBEsol single point of a bulk crystal, in VASP, 2 runs (1 to 2 atoms): 5 to 26 s each on 16 vCPUs (AMD EPYC, Intel Xeon).", "RPBE bands of a film, in VASP, 2 runs (9 to 10 atoms): 677 to 1,541 s each on 16 vCPUs (AMD EPYC, Intel Xeon).", "RPBE single point of a bulk crystal, in VASP, 2 runs (1 to 2 atoms): 25 to 37 s each on 16 vCPUs (AMD EPYC, Intel Xeon).", "PBEsol relaxation of a film, in VASP, which ended unfinished (10 atoms): 1,737 s on 16 vCPUs (AMD EPYC).", "r²SCAN relaxation of a molecule, in VASP, 2 runs (2 atoms): 21 to 35 s each on 16 vCPUs (AMD EPYC).", "r²SCAN single point of a molecule, in VASP (2 atoms): 20 s on 16 vCPUs (AMD EPYC).", "PBEsol single point of a film, in VASP (9 atoms): 51 s on 16 vCPUs (Intel Xeon).", "PBEsol relaxation of a molecule, in VASP, 2 runs (2 atoms): 8 to 25 s each on 16 vCPUs (AMD EPYC, Intel Xeon).", "PBEsol single point of a molecule, in VASP (2 atoms): 11 s on 16 vCPUs (AMD EPYC).", "RPBE single point of a film, in VASP (9 atoms): 43 s on 16 vCPUs (Intel Xeon).", "RPBE relaxation of a molecule, in VASP, 2 runs (2 atoms): 7 to 18 s each on 16 vCPUs (AMD EPYC, Intel Xeon).", "RPBE single point of a molecule, in VASP (2 atoms): 19 s on 16 vCPUs (AMD EPYC)."]}